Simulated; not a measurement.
{"formula": "Ca6ZrSe8", "space_group": "Fm-3m", "property": "phonon spectrum", "method": {"name": "harmonic phonons by finite displacements in r²SCAN+rVV10", "program": "The DFT code for the forces and phonopy 4.13 for the interpolation, with our own scripts for the force constants and sums", "known_error": "In our tests of r²SCAN on insulators without moments, the highest optical frequency at Γ, without any longitudinal shift, was typically 1.3% from the measured one (91 crystals) and the entropy at 298 K 1.2% (62), with nine in ten within about 6 and 4%, but one soft polar mode was 30% too low."}, "notes": ["The force constants are from frozen waves at 3 distinct wavevectors, on a superlattice that is at least 16 Å across.", "The LO–TO splitting is from Born charges and ε∞ found by perturbation theory with r²SCAN.", "The optical frequencies at Γ are without the shift of the longitudinal modes.", "The sums over the modes are given whether or not the crystal survives to each temperature, and leave out anharmonicity and thermal expansion.", "An instability between the calculated wavevectors could be missed, as could a weak one to a uniform strain.", "The Debye temperature is that of a Debye spectrum with the same mean frequency, and can lie far from the usual one, which rests on the sound waves.", "The dispersion's lines are in the reciprocal axes of the conventional cell, and run from Γ up to the wave that doubles the primitive cell. A point with * is interpolated, which is least sure for the lowest branches, and can make a real mode imaginary. At ζ = 0 the longitudinal modes have their shift for that direction.", "The remaining notes are on the crystal's structure and ground state.", "The gap in r²SCAN+rVV10 is typically 20 to 30% too narrow, by our tests."], "structure": {"cell": {"a": 11.72}, "sites": [["Ca", "24d", 0, 0.25, 0.25], ["Zr", "4a", 0, 0, 0], ["Se", "8c", 0.25, 0.25, 0.25], ["Se", "24e", 0.2331, 0, 0]], "relaxed_in": "r²SCAN+rVV10", "starting_structure": "a calculated one, made by putting other elements into a structure from the Materials Project or the Crystallography Open Database and relaxing it with the learned potential PET-OMat"}, "values": {"has_imaginary_modes": false, "highest_frequency_cm-1": 269, "optical_frequencies_at_gamma_cm-1": [78, 78, 78, 84, 84, 84, 118, 118, 118, 130, 130, 130, 133, 133, 134, 134, 134, 148, 148, 148, 156, 156, 156, 168, 168, 169, 169, 169, 176, 196, 196, 196, 197, 197, 197, 210, 210, 210, 251, 251, 251, 267], "highest_longitudinal_frequency_at_gamma_cm-1": 269, "frequencies_at_zone_boundary_cm-1": {"X": [55, 55, 60, 60, 82, 94, 94, 95, 98, 98, 116, 116, 129, 131, 133, 133, 136, 142, 143, 150, 150, 150, 152, 155, 155, 161, 168, 171, 185, 187, 192, 192, 199, 199, 204, 204, 206, 207, 211, 211, 220, 224, 224, 239, 240], "L": [57, 57, 81, 87, 87, 90, 94, 94, 109, 110, 116, 116, 120, 120, 121, 128, 133, 133, 136, 136, 139, 139, 141, 157, 157, 171, 174, 176, 183, 183, 186, 186, 187, 194, 194, 195, 195, 209, 209, 227, 227, 228, 228, 263, 266]}, "dispersion_cm-1": {"(ζ, 0, 0)": {"ζ = 0": [0, 0, 0, 78, 78, 78, 84, 84, 84, 118, 118, 119, 130, 130, 130, 133, 133, 134, 134, 134, 148, 148, 156, 156, 156, 160, 168, 168, 169, 169, 169, 176, 196, 196, 197, 197, 197, 210, 210, 210, 251, 251, 251, 267, 269], "ζ = 1/2*": [36, 36, 63, 73, 73, 88, 88, 104, 108, 108, 109, 114, 123, 123, 129, 130, 132, 133, 133, 148, 150, 150, 156, 157, 157, 162, 165, 169, 174, 178, 178, 188, 194, 197, 197, 199, 199, 204, 210, 210, 242, 242, 242, 257, 257], "ζ = 1": [55, 55, 60, 60, 82, 94, 94, 95, 98, 98, 116, 116, 129, 131, 133, 133, 136, 142, 143, 150, 150, 150, 152, 155, 155, 161, 168, 171, 185, 187, 192, 192, 199, 199, 204, 204, 206, 207, 211, 211, 220, 224, 224, 239, 240]}, "(ζ, ζ, 0)": {"ζ = 0": [0, 0, 0, 78, 78, 78, 84, 84, 84, 118, 118, 119, 130, 130, 130, 133, 133, 134, 134, 134, 148, 148, 156, 156, 156, 160, 168, 168, 169, 169, 169, 176, 196, 196, 197, 197, 197, 210, 210, 210, 251, 251, 251, 267, 269], "ζ = 1/2*": [51, 57, 74, 77, 80, 90, 100, 101, 101, 105, 113, 116, 119, 120, 124, 131, 131, 135, 138, 140, 147, 149, 149, 154, 162, 163, 172, 176, 179, 180, 183, 183, 194, 194, 195, 199, 202, 206, 208, 215, 228, 231, 245, 253, 259], "ζ = 1": [55, 55, 60, 60, 82, 94, 94, 95, 98, 98, 116, 116, 129, 131, 133, 133, 136, 142, 143, 150, 150, 150, 152, 155, 155, 161, 168, 171, 185, 187, 192, 192, 199, 199, 204, 204, 206, 207, 211, 211, 220, 224, 224, 239, 240]}, "(ζ, ζ, ζ)": {"ζ = 0": [0, 0, 0, 78, 78, 78, 84, 84, 84, 118, 118, 119, 130, 130, 130, 133, 133, 134, 134, 134, 148, 148, 156, 156, 156, 160, 168, 168, 169, 169, 169, 176, 196, 196, 197, 197, 197, 210, 210, 210, 251, 251, 251, 267, 269], "ζ = 1/4*": [37, 37, 54, 83, 84, 84, 91, 91, 92, 116, 116, 119, 121, 121, 122, 133, 133, 135, 137, 137, 147, 147, 153, 153, 153, 166, 167, 173, 173, 175, 181, 181, 193, 193, 193, 201, 201, 206, 206, 213, 242, 242, 248, 262, 268], "ζ = 1/2": [57, 57, 81, 87, 87, 90, 94, 94, 109, 110, 116, 116, 120, 120, 121, 128, 133, 133, 136, 136, 139, 139, 141, 157, 157, 171, 174, 176, 183, 183, 186, 186, 187, 194, 194, 195, 195, 209, 209, 227, 227, 228, 228, 263, 266]}}, "density_of_states": {"bin_width_cm-1": 20, "percent_of_modes": [0, 1, 3, 6, 7, 10, 15, 12, 11, 14, 10, 6, 4, 1]}, "mean_frequency_cm-1": 154, "mean_frequency_by_element_cm-1": {"Ca": 180, "Zr": 146, "Se": 135}, "debye_temperature_of_the_mean_frequency_K": 295, "widest_gap_cm-1": 0, "zero_point_energy_meV_per_atom": 28.6, "vibrational_free_energy_meV_per_atom": {"50 K": 28, "100 K": 24, "200 K": 4, "298 K": -27, "600 K": -165, "1000 K": -408}, "vibrational_entropy_J_per_K_mol_atoms": {"50 K": 3.3, "100 K": 11.7, "200 K": 25.6, "298 K": 34.8, "600 K": 51.8, "1000 K": 64.4}, "isochoric_heat_capacity_J_per_K_mol_atoms": {"50 K": 7.5, "100 K": 16.7, "200 K": 22.3, "298 K": 23.7, "600 K": 24.6, "1000 K": 24.8}, "isochoric_specific_heat_at_298_K_J_per_g_K": 0.369, "mean_on_site_force_constant_N_per_m": {"Ca": 83, "Zr": 137, "Se": 94}, "rms_displacement_along_one_axis_at_298_K_Å": {"Ca": 0.098, "Zr": 0.093, "Se": 0.091}, "rms_displacement_along_one_axis_at_0_K_Å": {"Ca": 0.052, "Zr": 0.041, "Se": 0.043}}, "ground_state": {"method": "r²SCAN+rVV10", "program": "dft", "energy_above_hull_meV_per_atom": 12, "magnetic_order": "none"}, "notes_on_the_results": {"notes": ["The zone's boundary is listed only where a wave doubles the cell. The softest mode there has 65% of its kinetic energy on Se and 35% on Ca, and moves the atoms mostly across the wavevector.", "The spectrum has no gap wider than 6 cm⁻¹."]}, "run_times": {"this_property": ["r²SCAN+rVV10 single point (15 atoms, 4×4×4 k-mesh): 17 s on 4 vCPUs (AMD EPYC).", "r²SCAN+rVV10 single point, 17 runs: from 15 s (15 atoms, 4×4×4 k-mesh) to 39 s (30 atoms, 32 k-points) on 16 vCPUs (AMD EPYC), summing to 7.7 min.", "r²SCAN DFPT permittivity and Born charges with their ground state (15 atoms, 4×4×4 k-mesh, further k-points of its own for the field's response): 17 s on 16 vCPUs (AMD EPYC).", "phonopy, phonon spectrum and thermal properties from given force constants (15 atoms): 2 s on 4 vCPUs (AMD EPYC).", "phonopy, phonon density of states from given force constants (15 atoms): 2 s on 4 vCPUs (AMD EPYC).", "phonopy, phonon dispersion from given force constants (15 atoms): 2 s on 4 vCPUs (AMD EPYC).", "Together these used 2.2 vCPU-hours."]}}